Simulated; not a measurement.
{"formula": "TaNiB2", "space_group": "Pnma", "property": "plasma frequency and Fermi velocity", "method": {"name": "r²SCAN", "program": "The DFT code and BoltzTraP2 26.3.1", "known_error": "In our tests on 28 metals, its plasma frequencies missed the measured ones by 13% in the median and were mostly too high, most of all in the magnets Fe and FeSn, at 1.7 and 2.6 times the measured."}, "notes": ["BoltzTraP2 interpolated the bands from 1584 irreducible k-points. The sums over the Fermi surface are at 300 K, without spin–orbit coupling. The plasma frequency is Drude's, unscreened. All electrons are taken to have one mean free path λ, which isn't calculated. Correlations that make electrons heavier are left out."], "values": {"plasma_frequency_eV": 3.1, "rms_fermi_velocity_1e5_m_per_s": 4.19, "resistivity_times_mean_free_path_1e-16_ohm_m2": 22.4, "lowest_plasma_frequency_eV": 1.97, "highest_plasma_frequency_eV": 3.9, "resistivity_times_mean_free_path_along_best_axis_1e-16_ohm_m2": 14.9, "resistivity_times_mean_free_path_along_worst_axis_1e-16_ohm_m2": 50.6}, "structure": {"cell": {"a": 5.992, "b": 3.108, "c": 8.132}, "sites": [["Ta", "4c", 0.133, 0.25, 0.1327], ["Ni", "4c", 0.0005, 0.25, 0.6159], ["B", "4c", 0.1715, 0.25, 0.8318], ["B", "4c", 0.241, 0.25, 0.4243]], "relaxed_in": "r²SCAN", "starting_structure": "a measured one from the Crystallography Open Database"}, "ground_state": {"method": "r²SCAN", "program": "dft", "energy_above_hull_meV_per_atom": 0, "magnetic_order": "none"}, "notes_on_the_results": {"notes": ["The plasma frequency is 3.90 eV along a, 3.13 along b and 1.97 along c, with a root mean square of 3.10.", "The resistivity times λ is 14.9 × 10⁻¹⁶ Ω m² along a, 21.1 along b and 50.6 along c, with a harmonic mean of 22.4."]}, "run_times": {"this_property": ["r²SCAN single point with band energies, 8 runs (16 atoms, 300 k-points): from 9 s (bands at 105 k-points) to 27 s (bands at 792 k-points) on 16 vCPUs (AMD EPYC), summing to 2.1 min.", "BoltzTraP2, band interpolation and Boltzmann transport, 4 runs (16 atoms, 5 bands): from 3 s (105 irreducible k-points) to 14 s (1,584 irreducible k-points) on 4 vCPUs (AMD EPYC), summing to 24 s.", "Together these used 35 vCPU-minutes."]}}